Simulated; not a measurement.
{"property": "adsorption energy", "adsorbate": "ZrCl4", "adsorbate_name": "zirconium tetrachloride", "adsorbate_formula": "Cl4Zr", "surface": "bare IrO₂(110)", "series": ["Adsorption of the compounds MCl4 on bare IrO₂(110), changing the central atom M", "Adsorption of ZrCl4 on the bare (110) faces of rutile oxides, changing the metal"], "definition": "The energy of the slab with one adsorbate, less those of the relaxed clean slab and the free adsorbate, so that a negative one means binding. It has no zero-point, thermal or spin–orbit term.", "method": "Plane-wave PAW DFT, with a dipole correction and Gaussian smearing of 0.2 eV, extrapolated to none. r²SCAN+rVV10 relaxed the slabs at a cutoff of 570 eV with a shifted 2×2 mesh, and their energies are single points with a Γ-centred 3×3 mesh. rev-vdW-DF2 and vdW-DF2 each relaxed the lowest structure and its references again, with no search of its own (so a looser form may be lower in it) and with the slab scaled to its own lattice, at 510 eV (570 for vdW-DF2). The free adsorbate is in a box, at Γ with 0.01 eV of smearing. The DFT code's cutoffs are the middle of a smooth edge, and its single points have its search for lower electronic states. The slab's runs have no spin.", "slab": "The slab was cut from the bulk crystal, with 3 trilayers. The lowest is held at the bulk's places. Its cell has 72 O and 36 Ir, and one adsorbate on one side, which is 0.83 per nm².", "search": "The learned potential PET-MAD with D3 and another learned potential proposed poses from 208 starts and 48 further moves. DFT took a few steps in 12 trials, and went on to relax 3. The search was for the whole molecule, and didn't look for its reactions, whose products may lie much lower. Starts were put in contact, so a barrier may lie between the gas and a structure here.", "known_errors": "Against 5 measured energies of small molecules on RuO₂, IrO₂ and TiN, r²SCAN+rVV10 failed our check. It missed them by 0.47 eV on average (41% of their mean), mostly binding too strongly. The other methods' errors in the energies were 31% in rev-vdW-DF2, 17% in vdW-DF2 and 36% in RPBE. None of those adsorbates had Cl or Zr. Against the RPA on its own structures, on Cu, Ru, Mo and TiN, r²SCAN+rVV10 bound molecules more strongly by 0.42 eV on average (44%, in 38 cases), and atoms and radicals by 0.45 eV (12%, in 17). rev-vdW-DF2 did so by 21% and 13%. In 70 random cases, two searches that were at least as thorough as this one differed by over 0.05 eV in five (by up to 1.2 eV, or about 50%), and in a sixth only one of them found a minimum with the molecule whole. So a lower structure is missed in a few per cent or more. In 25 cases, 1.3 to 2 times the area moved the energy by 0.02 eV on average (1%), and 0.19 at most. On ten metallic faces two more held layers moved CO's and O's energies by 0.06 eV on average (2%), and by 0.13 at most.", "notes": ["This thin slab shears by about 0.2 Å across its rows, which a thick one may not."], "doubts": ["Some of these results are doubtful; see the notes after them."], "adsorption_energy_eV": {"r²SCAN+rVV10": -4.63, "rev-vdW-DF2": -3.99, "vdW-DF2": null}, "why_null": {"vdW-DF2": "It didn't keep this form in that functional. It is split into Cl2Zr (bonded to the surface's O) and 2 × Cl (bonded to the surface's Ir). Within the adsorbate 2 Zr–Cl bonds opened."}, "agreement": "The 2 functionals agree on the sign. They span 0.64 eV, or 14% of r²SCAN+rVV10's value.", "lower_product_from_another_start": {"about": "So in r²SCAN+rVV10 the whole adsorbate is at best metastable. The barrier to this wasn't calculated and may be high, and other products may lie lower.", "binding": "It is split into Cl3Zr (bonded to the surface's Ir and O) and Cl (bonded to the surface's Ir). Within the adsorbate 1 Zr–Cl bond opened.", "energy_from_the_same_zero_eV": {"r²SCAN+rVV10": -5.98, "rev-vdW-DF2": -5.25, "vdW-DF2": -4.26}}, "in_r²SCAN+rVV10": {"geometry": {"about": "A bond here is a distance within 0.4 Å of the sum of two covalent radii, or 0.3 Å with H.", "binding": "Its Zr is bonded to 2 O of the surface; 2 of its Cl are each bonded to 1 Ir of the surface.", "bonds_to_the_surface": {"adsorbate Zr (which had bonds to 4 Cl) to surface O (which had bonds to 2 Ir)": {"ang": [2.1, 2.1], "bond_index_ICOBI": [0.66, 0.66]}, "adsorbate Cl (which had bonds to 1 Zr) to surface Ir (which had 5 O among its neighbours)": {"ang": [2.33, 2.33], "bond_index_ICOBI": [0.52, 0.52]}}, "height_of_its_lowest_Cl_over_the_outermost_O_ang": 1.12, "its_most_changed_bonds_free_and_adsorbed_ang": {"Zr–Cl": [[2.323, 2.81], [2.324, 2.81], [2.323, 2.422], [2.323, 2.358]]}, "largest_move_in_the_slab_but_for_H_ang": {"O": 0.13}, "shortest_distance_to_its_periodic_images_ang": 8.08}, "parts_of_the_energy_eV": {"straining_the_slab": 0.7, "straining_the_adsorbate": 4.03, "joining_the_two_in_those_shapes": -9.36}, "rVV10's_term_within_the_whole_eV": -0.71, "bader_charges_e": {"net_on_the_adsorbate's_atoms": 0.3, "at_its_closest_bonds_before_and_after": {"adsorbate Zr (which had bonds to 4 Cl)": [2.35, 2.46], "surface O (which had bonds to 2 Ir)": [-0.81, -1.03], "adsorbate Cl (which had bonds to 1 Zr)": [-0.59, -0.48], "surface Ir (which had 5 O among its neighbours)": [1.64, 1.71]}}, "dipole_of_the_free_adsorbate_debye": 0.01, "work_function_clean_and_covered_eV": [6.08, 6.8], "d_band_centre_of_the_clean_site_from_the_fermi_level_eV": {"Ir": -1.92}, "vibrations": {"about": "Harmonic and unscaled. The slab is fixed but for atoms bonded to the adsorbate (unless 6.5 or more times as heavy as their partner), so some modes are partly the slab's. The zero-point change is with all of it fixed. The adsorbed list has only modes with over 12% of their kinetic energy on the adsorbate, so it may lack the Zr–O stretching against the surface, in which mostly the slab's lighter atom moves. Modes against the surface are rough, and those under 100 cm⁻¹ aren't listed.", "free_per_cm": [425, 423, 422, 373, 105, 104, 104], "adsorbed_per_cm": [388, 337, 329, 317, 307, 196, 183, 175, 175, 172, 152, 148, 128, 114], "change_of_zero_point_energy_on_adsorption_eV": 0.04}, "other_relaxed_structures": [{"binding": "Its Zr is bonded to 3 O of the surface; 2 of its Cl are each bonded to 1 Ir of the surface.", "closest_bonds": ["adsorbate Zr (which had bonds to 4 Cl) to surface O (which had bonds to 2 Ir), 2.19 Å", "adsorbate Zr (which had bonds to 4 Cl) to surface O (which had bonds to 2 Ir), 2.20 Å"], "energy_from_the_same_zero_eV": -4.05}], "structure": {"about": "In Å, from the slab's nearest atom, with z along the outward normal.", "cell_ang": [[11.395, 0.0, 0.0], [-4.374, 10.522, 0.0], [0.0, 0.0, 30.0]], "adsorbate": ["Zr -0.97 1.29 1.34", "Cl -1.07 4.08 1.10", "Cl -0.61 1.84 3.60", "Cl -2.27 -0.66 1.97", "Cl 1.64 2.27 1.10"], "nearest_atoms_of_the_slab": ["O 0.00 0.00 0.00", "O -2.54 1.69 0.00", "Ir -0.88 4.29 -1.22", "Ir 1.76 2.52 -1.22", "Ir -1.32 0.77 -1.31", "O -0.23 2.40 -1.32", "O -2.87 4.17 -1.29", "O 2.42 0.64 -1.29", "O -1.52 6.18 -1.17", "O 3.75 2.66 -1.17", "O 1.11 4.41 -1.18", "O -2.40 -0.84 -1.21", "O 0.90 6.94 -0.04", "O 3.53 5.19 -0.04", "Ir -4.38 -0.97 -1.28", "Ir -1.75 -2.72 -1.28"]}}, "as_the_other_functionals_relaxed_it": {"rev-vdW-DF2": {"lattice_longer_by_percent": 0.6, "bond_from_its_Zr_to_O_ang": 2.12}}, "orbital_levels_from_the_vacuum_eV": {"about": "An empty level within 1.2 eV of the vacuum is left out.", "r²SCAN+rVV10": {"free_adsorbate": {"highest_filled": -8.67, "lowest_empty": -3.37}}}, "notes_on_the_results": {"doubts": ["It counts as whole, but has 2 Zr–Cl bonds stretched by over 18%, and so has gone part of the way to a reaction."]}, "runs_below": "They are those on the slab with its adsorbate, and any that ran out of memory. The references' had like inputs, and are left out with their warnings. The first steps were stopped after six on purpose, which the DFT code can call a failure.", "run_times": ["relaxations with a learned potential, and not DFT (113 atoms): 31 s on one shared H100.", "search for poses with the learned potential PET-MAD-S 1.6.0 and D3 (113 atoms): 1,059 s on 16 vCPUs (AMD EPYC).", "r²SCAN+rVV10 first steps from several poses in the DFT code, 4 runs (113 atoms): 593 to 1,254 s each on 8 vCPUs (Intel Xeon).", "r²SCAN+rVV10 relaxation, 2 runs (113 atoms): 209 to 306 s each on 8 vCPUs (AMD EPYC).", "r²SCAN+rVV10 forces at displaced structures, for vibrations, in the DFT code (113 atoms): 3,803 s on 8 vCPUs (AMD EPYC).", "r²SCAN+rVV10 single point, 3 runs (113 atoms): 304 to 1,082 s each on 16 vCPUs (AMD EPYC, Intel Xeon).", "rev-vdW-DF2 relaxation, 2 runs (113 atoms): 190 to 240 s each on 8 vCPUs (AMD EPYC).", "rev-vdW-DF2 single point, 2 runs (113 atoms): 64 to 85 s each on 16 vCPUs (AMD EPYC).", "vdW-DF2 relaxation, 2 runs (113 atoms): 263 to 578 s each on 8 vCPUs (AMD EPYC, Intel Xeon).", "vdW-DF2 single point, 2 runs (113 atoms): 218 to 311 s each on 16 vCPUs (Intel Xeon)."]}